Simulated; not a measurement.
{"material": "amorphous Si₇₅K₂₅ oxide", "nominal_atomic_percent": {"K": 9.52, "O": 61.9, "Si": 28.57}, "how_its_cells_were_made": "The learned potential PET-MAD-S 1.6 cooled 6 melts of about 101 atoms (starting temperature 4100 to 4300 K) at 90 to 95 K/ps, with its pressure corrected to DFT's, to 45% of their starting temperature, and then to 300 K in a few ps. VASP, in r²SCAN+rVV10 without spin, then relaxed each glass's atoms and volume at 0 K. Springs kept the hot anions from pairing. So fast a quench leaves more disorder than a real glass has, and the composition may really crystallise or unmix.", "cell": "Number 2 of 6. One cell's values scatter about the glass's.", "atoms_in_the_cell": {"K": 10, "O": 63, "Si": 29}, "structure": {"method": "A learned potential's quench, last relaxed in r²SCAN+rVV10 by our DFT code.", "cubic_cell_side_angstrom": 11.486, "positions_angstrom": {"K": [[0.47, 4.16, 5.46], [9.87, 6.39, 2.53], [1.6, 7.56, 0.5], [1.85, 10.33, 8.96], [11.24, 10.72, 0.84], [3.44, 5.64, 7.04], [6.15, 2.94, 6.82], [7.94, 5.6, 9.96], [7.09, 4.23, 3.43], [0.85, 3.99, 9.64]], "O": [[7.48, 1.31, 5.04], [11.31, 8.45, 2.33], [9.69, 9.3, 6.54], [4.68, 9.58, 7.46], [3.43, 6.55, 4.28], [6.62, 4.99, 0.56], [4.84, 8.31, 2.75], [9.48, 4.99, 4.87], [2.27, 8.55, 3.1], [0.23, 10.81, 6.88], [3.89, 8.98, 5.12], [7.99, 1.6, 8.89], [7.72, 9.86, 11.25], [1.65, 3.3, 0.78], [0.46, 8.29, 7.55], [5.93, 8.85, 9.58], [5.27, 1.75, 3.83], [2.49, 1.19, 3.66], [9.74, 1.19, 6.27], [10.89, 6.72, 9.45], [0.23, 1.16, 5.02], [0.35, 8.82, 5.0], [5.46, 11.09, 5.4], [9.05, 8.37, 9.02], [9.3, 11.23, 4.01], [5.18, 9.56, 0.42], [0.98, 5.61, 7.6], [7.85, 5.26, 7.17], [8.8, 0.39, 1.53], [8.72, 9.4, 2.14], [5.63, 5.23, 5.69], [3.97, 4.39, 0.19], [3.44, 1.98, 10.86], [9.34, 7.77, 0.01], [0.14, 5.49, 0.55], [10.11, 6.6, 6.91], [4.82, 5.26, 2.49], [5.62, 2.49, 9.46], [9.77, 1.04, 10.68], [3.66, 1.22, 8.28], [9.22, 10.86, 8.65], [0.9, 10.68, 3.29], [3.37, 3.79, 8.78], [2.96, 11.16, 6.35], [7.28, 9.52, 7.42], [6.82, 11.11, 3.13], [2.12, 5.4, 2.35], [9.63, 2.78, 1.2], [4.63, 6.9, 0.5], [3.81, 2.55, 2.09], [10.82, 1.41, 8.34], [11.37, 9.17, 10.39], [6.97, 7.8, 1.23], [7.39, 1.93, 11.4], [7.78, 6.98, 5.53], [3.26, 3.89, 4.16], [9.49, 2.38, 3.79], [6.08, 11.48, 10.11], [3.69, 2.1, 5.69], [11.42, 3.97, 2.73], [0.08, 1.4, 2.45], [5.93, 7.2, 7.52], [1.37, 1.69, 7.09]], "Si": [[6.2, 0.55, 4.33], [5.98, 8.76, 7.96], [8.24, 8.69, 0.77], [10.26, 8.09, 10.11], [5.37, 8.14, 1.24], [0.94, 4.58, 1.53], [9.1, 1.16, 4.81], [3.95, 2.47, 9.35], [3.69, 2.3, 3.85], [0.97, 0.73, 3.67], [0.74, 9.07, 3.43], [6.2, 9.99, 10.7], [3.43, 5.24, 3.31], [10.53, 2.64, 2.56], [11.31, 9.31, 6.44], [11.38, 0.94, 6.72], [8.87, 1.56, 0.44], [11.42, 6.73, 7.87], [8.83, 9.51, 7.89], [2.92, 1.27, 6.81], [4.25, 10.23, 6.04], [6.64, 6.17, 6.41], [8.38, 10.87, 2.73], [9.48, 0.89, 9.05], [8.96, 5.9, 6.04], [6.75, 1.49, 9.97], [3.26, 3.0, 0.67], [3.63, 8.1, 3.81], [5.12, 5.32, 0.86]]}}, "density": {"method": "The volume that VASP's r²SCAN+rVV10 gave after the learned potential's quench.", "known_error": "It was 4% from the measured density (root mean square) in 45 oxide glasses and dense films.", "g_per_cm3": 2.43}, "thermal_conductivity": {"method": "Calculated by the harmonic theory of Allen and Feldman, in r²SCAN+rVV10 without spin, by our plane-wave PAW DFT code. That relaxed the cell's atoms again at its volume, to 0.003 eV/Å, and found its force constants by perturbation theory, at 500 eV and Γ. They were interpolated to 4×4×4 wavevectors, with the long-ranged forces of the Born charges. A mode's diffusivity sums its couplings to the others by the heat flux, and we gave that sum's delta function a Gaussian's standard deviation of 1.3 meV, which is four spacings of the lower half of the modes. The modes have Bose–Einstein statistics, and the structure is frozen at every temperature. Anharmonicity, the long free paths of sound waves, any electrons' heat and a film's interfaces are left out.", "known_error": "It usually reads low, and it failed its check on films. For about 55 bulk oxide glasses at room temperature, it gave a median 0.8 of the measured value, and 0.65 to 1.1 for eight in ten. About a quarter of those were measured as diffusivities, which we multiplied by our own heat capacities. For 19 oxide and nitride films the median was 0.8 too, but that range was 0.5 to 1.6, and it predicted the changes between one laboratory's films no better than assuming none. In–Zn and In–Ga–Zn oxides read 0.45 to 0.75, and no oxide of Hf or Zr could be checked. Other temperatures are nearly unchecked, and the cold values can be much lower still, as Si₃N₄'s was at 100 K.", "cautions": ["Some of these results are doubtful; see the notes after them."], "at_300_k_w_per_m_k": 0.735, "along_x_y_and_z_at_300_k_w_per_m_k": [0.783, 0.602, 0.821], "by_temperature_w_per_m_k": {"100 K": 0.392, "150 K": 0.524, "200 K": 0.616, "250 K": 0.684, "300 K": 0.735, "400 K": 0.808, "500 K": 0.853, "600 K": 0.884}, "notes_on_the_results": {"cautions": ["In this cell, some interpolated modes away from Γ are imaginary, and are left out."]}}, "dielectric_response": {"method": "Perturbation theory in r²SCAN+rVV10 by our DFT code, on a shifted 2×2×2 mesh, with the ions' part from the harmonic modes at Γ. One soft mode can dominate that part in a cell.", "known_error": "These weren't themselves checked against measurements. In 356 oxide cells both constants were a median 2% above those of a method in VASP, whose static constant erred by about 25% against measured oxides. That one was 1.6 to 1.8 times too high for five of nine films with much La or Zr, and only 0.4 to 0.6 of the four highest measured constants, those of Nb₂O₅, SrTa₂O₆, LaLuO₃ and a bismuth borate.", "electronic_dielectric_constant": 2.26, "static_dielectric_constant": 5.95, "mean_born_charges_e": {"K": 1.18, "O": -1.62, "Si": 3.12}}, "run_times": ["r²SCAN+rVV10 relaxation, perturbation theory with a field and Allen–Feldman sums in our DFT code (102 atoms): 480 s on 16 vCPUs (AMD EPYC)."]}